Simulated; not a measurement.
{"material": "amorphous SiO₂/largely crystalline HfO₂ with an oxide layer of 75% Lu and 25% P", "family": "dipole layers between amorphous silica and largely crystalline hafnia", "design": {"dopant": "Lu", "codopant": "P", "share": 25}, "added_cations_1e14_per_cm2": {"Lu": 5.44, "P": 1.81}, "method": "Learned potentials made this structure. NEP89 quenched the two films, and PET-MAD relaxed them, and then, with every mass set to 25 u, melted the middle of the stack at 5000 K, held it at 3200 K for 4.5 ps, cooled it to 1400 K in 9 ps and then to 100 K, and relaxed it. r²SCAN at 500 eV (PAW, Γ point, dipole correction) then relaxed it for up to 12 steps, towards 0.12 eV/Å. Atoms tagged 0 stayed where the potentials put them, and those tagged 2 moved as one body. The undoped stacks' and crystalline oxides' values were calculated beforehand in the DFT code, with the same PAW files. A threshold shift is the vacuum step of a blank, which is the same stack with a layer of HfO₂, less this stack's. In trials with P alone, no chain of bonds joined the silica to the hafnia in 3 of 16 cells. The shift of such a cell is that of two separate faces with the oxide between them, and not of a bonded gate stack.", "check_against_measurements": "This method missed its check: for six elements, differences between mean shifts were 0.32 V off, where 0.25 was allowed and predicting no change gives 0.44. That supports a large change's direction, and not its size. The other quantities are unchecked. No measured shift was compared for Lu. No measured shift was compared for P.", "limits": "There is no silicon channel, gate metal or fixed charge, and the layer was put at the interface by hand. The potentials have no explicit long-range electrostatics. PET-MAD's energies favour large dipoles more than r²SCAN's do, so it probably exaggerates differences between layers. The slab's free faces can set its gap. The melt's height is fixed by an assumed volume for each oxide, which the added thickness mostly repeats.", "note": "This is one small glass. Its step scatters from glass to glass by 0.6 to 1.2 V, depending on the layer, so only the mean of many is a prediction. A state's shares are as the DFT code divides it among the atoms, and another division would give other shares.", "zero_of_the_shifts": "The blank only adds HfO₂ to HfO₂, which should shift nothing, yet its vacuum step lies 0.26 ± 0.05 V from that of the stack with no layer, for an unknown cause. So the zero of these shifts is unsure by about that much, and those from the blank were mostly more negative than the measured ones.", "threshold_shift_of_all_cells_V": {"mean": -0.301, "standard_error": 0.088, "cells": 125, "mean_from_the_stack_with_no_layer": -0.046}, "r2SCAN": {"vacuum_step_hafnia_less_silica_eV": -0.91, "slab_gap_eV": 4.487, "highest_filled_state_shares": {"O": 0.94, "Si": 0.0, "Hf": 0.05, "Lu": 0.01, "P": 0.01}, "lowest_empty_state_shares": {"O": 0.39, "Si": 0.0, "Hf": 0.61, "Lu": 0.0, "P": 0.0}, "threshold_shift_V": -0.986, "largest_force_left_eV_per_angstrom": 0.088, "dopants": {"Lu": {"effective_coordination_number": 4.83, "oxygen_bond_angstrom": 2.185, "share_of_its_oxygens_on_Si": 0.32, "share_of_its_oxygens_on_Hf": 0.5}, "P": {"effective_coordination_number": 3.96, "oxygen_bond_angstrom": 1.536, "share_of_its_oxygens_on_Si": 0.12, "share_of_its_oxygens_on_Hf": 0.38}}, "Si_O_Si_bridges": 44, "oxygens_on_one_Si": 8, "O_O_bonds": 0}, "structure_from_the_learned_potentials": {"cell_angstrom": [10.5, 10.5, 29.0], "elements": "O O O O Si Si O Si Si Si Si O O Si O O O O Si O O O Si O O O Si Si O Si Si Si Si O O O O Si O O O Si O Si O O O O Si O O O O O O Si Si O Si O O O O O Si O O O O Si O O Hf O O O O O O O O O O O O O O Hf O Hf O Hf O O Hf O O O O O Hf Hf O Hf O O O O O Hf O Hf Hf Hf O Hf O Hf O Hf O O O O O O Hf Hf Hf O Hf O O O Hf Hf Hf O O O O Hf Hf O Lu Lu Lu O O O Lu O O O P O P O O Lu Lu O O O O O", "tags": "1110011010111111010010010010010001010111011110111000001101001110101001011121111211222112221122121211212122222221122212121212111222121121211211121111111111111111111111", "positions_angstrom": [[1.384, 2.689, 9.456], [6.119, 5.564, 13.186], [3.648, 4.544, 12.677], [1.158, 9.436, 7.102], [10.282, 9.322, 7.908], [7.316, 5.856, 12.077], [1.128, 4.012, 13.595], [3.871, 9.848, 6.416], [1.622, 1.637, 10.664], [7.702, 5.45, 6.368], [3.875, 0.191, 9.282], [5.231, 3.674, 14.623], [1.544, 4.786, 11.072], [2.265, 9.327, 13.159], [4.542, 7.338, 10.821], [3.699, 9.318, 12.386], [6.388, 6.367, 6.168], [0.209, 0.986, 11.159], [8.786, 3.986, 8.761], [4.925, 8.612, 6.246], [10.186, 4.628, 9.211], [4.45, 1.598, 8.738], [5.206, 7.167, 6.929], [8.942, 9.547, 11.65], [5.641, 7.363, 8.494], [8.546, 9.056, 5.328], [5.159, 4.187, 13.095], [4.771, 2.083, 7.224], [7.656, 3.997, 5.633], [1.232, 4.307, 9.554], [1.164, 9.407, 5.49], [3.706, 4.853, 7.824], [9.131, 0.048, 5.731], [4.705, 5.05, 9.131], [3.899, 6.18, 6.889], [7.885, 3.335, 9.953], [9.299, 10.493, 7.361], [7.5, 3.154, 11.518], [6.336, 8.892, 12.04], [6.11, 5.337, 17.06], [9.624, 7.906, 7.448], [10.429, 9.853, 11.082], [5.906, 3.319, 11.912], [7.862, 8.716, 12.501], [4.948, 9.91, 10.172], [0.422, 7.996, 5.082], [2.552, 0.441, 10.164], [6.698, 5.959, 10.589], [5.373, 6.404, 9.766], [3.931, 3.467, 6.993], [6.352, 2.299, 7.092], [4.395, 0.877, 6.181], [0.125, 0.099, 5.025], [2.744, 9.601, 5.231], [2.202, 8.087, 14.151], [1.472, 0.865, 15.371], [9.46, 7.758, 5.812], [2.074, 0.258, 13.953], [7.792, 2.586, 6.439], [8.871, 6.288, 5.592], [8.244, 4.516, 12.193], [8.18, 1.966, 12.3], [1.063, 9.185, 12.017], [8.246, 1.367, 5.449], [4.855, 8.847, 11.392], [8.867, 2.793, 7.65], [0.09, 1.618, 14.955], [2.251, 5.004, 8.523], [7.91, 5.144, 7.973], [2.16, 3.996, 12.367], [3.472, 9.816, 8.004], [10.48, 9.402, 9.516], [1.92, 2.462, 18.733], [1.116, 7.79, 18.09], [1.504, 9.468, 23.973], [5.276, 8.903, 15.303], [9.594, 7.522, 15.174], [8.574, 4.313, 18.207], [5.685, 6.171, 20.178], [6.747, 5.969, 23.975], [3.168, 9.378, 20.121], [6.406, 4.076, 19.428], [1.819, 7.717, 22.156], [9.562, 9.472, 23.923], [9.558, 5.976, 23.93], [8.308, 0.732, 18.419], [1.297, 10.006, 16.302], [5.599, 0.72, 23.544], [4.349, 4.227, 21.963], [8.191, 5.973, 22.453], [5.763, 9.525, 19.863], [4.562, 7.735, 19.712], [4.349, 0.72, 21.958], [7.074, 4.222, 22.16], [7.17, 5.913, 18.771], [7.073, 0.721, 22.159], [3.133, 5.893, 20.284], [4.305, 5.98, 23.921], [8.519, 5.882, 20.386], [1.638, 5.793, 16.303], [5.603, 4.221, 23.547], [4.511, 0.593, 19.851], [7.073, 7.721, 22.162], [4.509, 4.329, 19.891], [1.822, 0.72, 22.156], [9.601, 0.721, 21.969], [9.561, 2.471, 23.924], [6.748, 9.471, 23.975], [1.819, 4.223, 22.15], [2.937, 9.469, 22.439], [4.306, 9.472, 23.912], [9.768, 0.753, 19.866], [1.837, 9.749, 18.334], [0.356, 0.719, 23.55], [9.6, 4.223, 21.97], [5.598, 7.72, 23.548], [9.206, 4.017, 15.03], [0.357, 4.22, 23.551], [3.394, 3.978, 18.163], [0.354, 7.718, 23.554], [0.476, 9.503, 19.9], [1.503, 5.966, 23.974], [8.491, 9.458, 20.287], [1.504, 2.473, 23.967], [3.718, 6.794, 18.074], [0.524, 2.546, 20.205], [7.354, 2.57, 18.42], [2.939, 5.971, 22.442], [8.189, 9.471, 22.452], [4.306, 2.472, 23.912], [9.838, 4.232, 19.831], [6.747, 2.471, 23.971], [6.777, 2.747, 16.537], [3.156, 0.851, 18.379], [8.191, 2.471, 22.45], [9.971, 7.72, 19.876], [2.938, 2.472, 22.437], [3.313, 2.528, 20.349], [5.452, 1.968, 18.782], [9.601, 7.718, 21.969], [0.502, 5.946, 19.817], [1.972, 5.844, 18.332], [7.389, 9.342, 18.44], [4.348, 7.719, 21.96], [9.751, 2.753, 13.451], [4.619, 2.58, 16.556], [7.205, 4.554, 15.448], [7.981, 9.069, 14.076], [8.123, 9.101, 16.493], [4.282, 0.704, 15.682], [0.706, 3.912, 15.828], [0.754, 4.034, 18.089], [6.087, 7.706, 18.179], [7.204, 6.971, 15.387], [4.79, 9.924, 16.322], [2.291, 2.434, 11.893], [8.209, 8.138, 15.334], [8.586, 7.562, 18.486], [2.171, 2.199, 16.19], [1.032, 7.804, 15.799], [5.063, 7.094, 16.434], [3.708, 9.119, 17.144], [5.891, 10.33, 17.317], [8.491, 2.496, 20.288], [0.62, 0.922, 18.325], [8.216, 7.13, 12.397]]}, "structure_after_r2SCAN": {"cell_angstrom": [10.5, 10.5, 29.0], "elements": "O O O O Si Si O Si Si Si Si O O Si O O O O Si O O O Si O O O Si Si O Si Si Si Si O O O O Si O O O Si O Si O O O O Si O O O O O O Si Si O Si O O O O O Si O O O O Si O O Hf O O O O O O O O O O O O O O Hf O Hf O Hf O O Hf O O O O O Hf Hf O Hf O O O O O Hf O Hf Hf Hf O Hf O Hf O Hf O O O O O O Hf Hf Hf O Hf O O O Hf Hf Hf O O O O Hf Hf O Lu Lu Lu O O O Lu O O O P O P O O Lu Lu O O O O O", "tags": "1110011010111111010010010010010001010111011110111000001101001110101001011121111211222112221122121211212122222221122212121212111222121121211211121111111111111111111111", "positions_angstrom": [[1.384, 2.661, 9.452], [6.147, 5.571, 13.12], [3.703, 4.57, 12.669], [1.158, 9.436, 7.102], [10.282, 9.322, 7.908], [7.362, 5.829, 12.024], [1.231, 3.838, 13.557], [3.871, 9.848, 6.416], [1.711, 1.62, 10.65], [7.702, 5.45, 6.368], [3.922, 0.171, 9.275], [5.334, 3.63, 14.568], [1.57, 4.743, 11.07], [2.385, 9.253, 13.078], [4.608, 7.318, 10.825], [3.822, 9.334, 12.334], [6.388, 6.367, 6.168], [0.317, 0.976, 11.235], [8.786, 3.986, 8.761], [4.925, 8.612, 6.246], [10.195, 4.614, 9.208], [4.45, 1.598, 8.738], [5.206, 7.167, 6.929], [9.04, 9.532, 11.614], [5.641, 7.363, 8.494], [8.546, 9.056, 5.328], [5.215, 4.18, 13.06], [4.771, 2.083, 7.224], [7.656, 3.997, 5.633], [1.241, 4.284, 9.549], [1.164, 9.407, 5.49], [3.706, 4.853, 7.824], [9.131, 0.048, 5.731], [4.718, 5.039, 9.119], [3.899, 6.18, 6.889], [7.913, 3.31, 9.951], [9.299, 10.493, 7.361], [7.538, 3.117, 11.518], [6.449, 8.881, 11.974], [6.363, 5.184, 16.963], [9.624, 7.906, 7.448], [10.528, 9.836, 11.074], [5.938, 3.294, 11.882], [7.966, 8.668, 12.437], [5.031, 9.887, 10.113], [0.422, 7.996, 5.082], [2.593, 0.395, 10.151], [6.746, 5.918, 10.533], [5.405, 6.381, 9.753], [3.931, 3.467, 6.993], [6.352, 2.299, 7.092], [4.395, 0.877, 6.181], [0.125, 0.099, 5.025], [2.744, 9.601, 5.231], [2.363, 7.974, 14.016], [1.616, 0.71, 15.323], [9.46, 7.758, 5.812], [2.18, 0.174, 13.871], [7.792, 2.586, 6.439], [8.871, 6.288, 5.592], [8.262, 4.481, 12.184], [8.209, 1.916, 12.283], [1.174, 9.122, 11.947], [8.246, 1.367, 5.449], [4.962, 8.835, 11.347], [8.867, 2.793, 7.65], [0.207, 1.443, 14.975], [2.251, 5.004, 8.523], [7.91, 5.144, 7.973], [2.251, 3.95, 12.329], [3.472, 9.816, 8.004], [10.539, 9.431, 9.499], [2.19, 2.275, 18.65], [1.374, 7.605, 17.999], [1.814, 9.268, 23.843], [5.586, 8.771, 15.218], [9.844, 7.499, 15.041], [8.867, 4.128, 18.048], [5.972, 5.973, 20.042], [7.056, 5.77, 23.846], [3.458, 9.187, 19.975], [6.743, 3.916, 19.324], [2.128, 7.518, 22.026], [9.871, 9.273, 23.793], [9.868, 5.777, 23.8], [8.553, 0.555, 18.306], [1.499, 9.832, 16.215], [5.909, 0.52, 23.414], [4.658, 4.027, 21.833], [8.5, 5.774, 22.324], [6.056, 9.327, 19.802], [4.849, 7.538, 19.606], [4.658, 0.52, 21.828], [7.384, 4.022, 22.03], [7.46, 5.749, 18.641], [7.383, 0.522, 22.03], [3.438, 5.671, 20.151], [4.614, 5.78, 23.791], [8.818, 5.695, 20.248], [1.845, 5.605, 16.206], [5.912, 4.022, 23.418], [4.808, 0.396, 19.713], [7.382, 7.522, 22.032], [4.83, 4.11, 19.764], [2.132, 0.52, 22.026], [9.911, 0.522, 21.84], [9.87, 2.272, 23.795], [7.057, 9.272, 23.846], [2.129, 4.024, 22.02], [3.246, 9.27, 22.31], [4.615, 9.273, 23.783], [10.036, 0.569, 19.743], [2.113, 9.568, 18.234], [0.666, 0.52, 23.421], [9.91, 4.024, 21.841], [5.908, 7.521, 23.418], [9.377, 3.822, 14.938], [0.666, 4.021, 23.422], [3.677, 3.782, 18.04], [0.664, 7.519, 23.424], [0.761, 9.326, 19.798], [1.813, 5.767, 23.844], [8.783, 9.27, 20.164], [1.813, 2.274, 23.837], [3.975, 6.633, 17.956], [0.804, 2.354, 20.119], [7.624, 2.405, 18.277], [3.249, 5.772, 22.313], [8.498, 9.272, 22.322], [4.616, 2.272, 23.782], [10.116, 4.045, 19.711], [7.057, 2.271, 23.842], [6.967, 2.588, 16.414], [3.444, 0.675, 18.242], [8.501, 2.271, 22.32], [10.264, 7.536, 19.742], [3.248, 2.273, 22.308], [3.592, 2.326, 20.228], [5.73, 1.847, 18.742], [9.911, 7.519, 21.84], [0.796, 5.761, 19.72], [2.247, 5.662, 18.239], [7.639, 9.172, 18.355], [4.658, 7.52, 21.83], [9.898, 2.51, 13.393], [4.81, 2.411, 16.472], [7.394, 4.384, 15.323], [8.136, 8.984, 14.01], [8.31, 8.973, 16.405], [4.526, 0.54, 15.545], [0.853, 3.731, 15.791], [1.027, 3.852, 18.025], [6.347, 7.542, 18.066], [7.486, 6.818, 15.279], [5.016, 9.769, 16.213], [2.488, 2.419, 11.807], [8.43, 8.032, 15.234], [8.859, 7.398, 18.363], [2.356, 2.024, 16.095], [1.285, 7.632, 15.718], [5.313, 6.935, 16.314], [3.9, 8.931, 16.952], [6.036, 10.176, 17.304], [8.773, 2.317, 20.149], [0.897, 0.743, 18.229], [8.301, 7.085, 12.29]]}, "run_times": ["melt and quench of 2 cells with the learned potential PET-MAD, 64 runs (166 atoms): 4,031 to 7,036 s each on 4 vCPUs (AMD EPYC).", "r²SCAN relaxation, 126 runs (166 atoms): 109 to 1,159 s each on 16 vCPUs (AMD EPYC, Intel Xeon).", "HSE06 single point, 4 runs (166 atoms): 487 to 1,197 s each on 16 vCPUs (AMD EPYC, Intel Xeon)."]}